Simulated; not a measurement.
{"step": "Ru(chd)(CO)3* → Ru(cyclo[CH2CHCHCHCHCH])(CO)3* + H*", "covered_by": "O*, 10 in the cell, or 5.9 a nm²", "abbreviations": {"chd": "1,3-cyclohexadiene, C6H8"}, "face": "Ru(10-15)", "about": "Part of a network of reactions for the thermal atomic layer deposition of Ru on itself. The slab was cut from the crystal at rev-vdW-DF2's lattice (a = 2.711, c = 4.276 Å), and is 7.2 Å thick, with its lowest 50% of atoms held. It has narrow (0001) terraces, between steps of both close-packed sorts. In rev-vdW-DF2's tests of this slab with Cl, CO and an adatom, a finer k-mesh than the energies' moved an energy of adsorption by up to 0.01 eV (0.6%), a wider cell (where the site was the same) by 0.01 eV (0.6%), and more held layers by 0.13 eV (7.0%), where the percentages are of those energies' mean size.", "method": "Plane-wave PAW DFT in our DFT code. rev-vdW-DF2 made the structures and vibrations, from starts that learned potentials proposed, and r²SCAN+rVV10, optB88-vdW and RPBE are single points on those structures. optB88-vdW is close kin to rev-vdW-DF2, so their agreement shows little. RPBE has no dispersion, so it binds large fragments too weakly, to the slab and to each other. A star marks what is adsorbed. Energies are electronic, with no zero-point energy unless they say so. PET-MAD ran with D3 dispersion. The slab is Ru100, with its lowest 50 atoms held, in a cell of 1.69 nm² by 25 Å, with a dipole correction. Its k-mesh is 2×2 shifted for structures and 2×2 shifted for energies, which are extrapolated from a Gaussian smearing of 0.2 eV. Each energy had a search for lower electronic states. rev-vdW-DF2's also tested for a magnet, and the other methods have spin only where it found one. In a bond or a structure the slab's atoms are marked (s) and the layer's (l), and z is from the slab's highest atom under the layer alone. Atoms count as bonded within 1.22 times the sum of their covalent radii plus 0.1 Å, and hollows of different stacking aren't told apart. Wavenumbers are with the slab held still, so by the reduced mass the stretch of a bond to one of its atoms is too low, by up to about half where that atom is much the lighter. The layer is held still too, so the stretch of a heavy atom's bond to one of its light atoms can be several times too low. The layer's copies are spectators, and whatever the equation names is added to them. Every structure has that same count, which stay whole on the slab but are arranged anew, and its energy is taken against the layer alone, as its own search arranged it, which needn't be the lowest way. What is added can squeeze the spectators into the rest of a small cell, which can cost more than on a wide face at this coverage. Only a metal atom that is added, bare or in a complex, may bond to spectators, and not if one of its ligands is their like. Any other bond to one counts as another species, and so as another step. Whether such a layer would form, or last at a process's temperature, isn't tested here. Each reactant and product is at its lowest found, in a cell of its own with the whole layer. But Ru(chd)(CO)3* was sought by landing the free molecule, so a lower form may lie behind a barrier. A path may pass through such a form, and the values still count from the given one.", "the_layer_alone_in_rev-vdW-DF2": {"copies_by_their_bonds": {"O to 3 Ru": 8, "O to 2 Ru": 2}}, "search": "The learned potential PET-MAD began 18 scans and 40 guesses with the bonds half made, tried tops in 80 further arrangements of the spectators, and refined the lowest. A further search put DFT's top on the clean face among the spectators. DFT tried only the lowest few paths, and a lower one may exist. Moves between sites, of the spectators too, are taken to be faster than the step.", "known_errors": ["Against 15 barriers of small molecules on Ru, Rh, Ir and NiAl, derived from measurements (three are those of functionals that match molecular beams, one of them RPBE), the mean absolute error was 0.41 eV (46% of the mean size) in rev-vdW-DF2, 0.50 (55%) in r²SCAN+rVV10, 0.35 (39%) in optB88-vdW and 0.16 (18%) in RPBE. On average rev-vdW-DF2 put the 7 from the gas 0.56 eV (77%) too low, the 5 splittings on the surface 0.29 eV (31%) too low and the 3 recombinations 0.28 eV (22%) too high. In rev-vdW-DF2, 29 differences between them of over 0.2 eV (0.87 on average) were 58% off, and 86% had the right sign. So rev-vdW-DF2 missed our pass mark (0.2 eV and 25%, with differences under 50% off and 85% right in sign). RPBE met it. Trends between faces are barely tested. No measured case had a halogen, a precursor or a large ligand, or was on Mo or a silicide.", "In all 26 whole reactions that were checked against tabulated enthalpies (of metal halides, carbonyls and RuO₄), all four methods put the way from the gaseous precursor to the film too far uphill, by a mean 1.6 to 1.9 eV a molecule (47% to 57% of the mean size). Their spread doesn't show this error, and how it's shared among the steps is unknown.", "That check is of clean faces. Among spectators only two values were checked, water's binding among O on Ru and CO's barrier to burning among O on Rh (with 0.44 of a layer, against the measured 0.5), and the mean absolute error was 0.18 eV (20% of the mean size) in rev-vdW-DF2, 0.33 (37%) in r²SCAN+rVV10, 0.18 (21%) in optB88-vdW and 0.27 (30%) in RPBE. These are too few for a pass.", "A lower arrangement may exist. A fragment that is no step's reactant has seldom had such a start.", "Of 161 random states and tops on covered faces, a search twice as long from another seed found one lower by over 0.1 eV for 29 (18%), by 1.12 eV at most, and only a higher one for 25. It found one for 1 of the 2 that had none.", "In 14 random cases with no spin in the narrower cells, VASP's r²SCAN+rVV10 gave the saddles' heights over their two ends within 0.008 eV of this program's on average (1.0% of their mean size), and 0.04 eV at worst."], "outcome": "The top is a saddle that was converged on DFT's forces, with a negative curvature along its mode. DFT relaxations from its two sides gave the structures before and after it. Those could stop at 0.05 eV/Å, so either may be a shelf and no true minimum.", "top_above_the_reactants_eV": {"covered": {"rev-vdW-DF2": 1.23, "r²SCAN+rVV10": 1.33, "optB88-vdW": 1.38, "RPBE": 1.45, "range": "0.22 eV, 16% of their mean size (0.15 eV without RPBE)"}, "clean": {"r²SCAN+rVV10": 0.18, "optB88-vdW": 0.47, "RPBE": 0.88}}, "top_above_the_free_molecule_eV": {"covered": {"rev-vdW-DF2": -1.3, "r²SCAN+rVV10": -1.69, "optB88-vdW": -1.2, "RPBE": 1.66, "range": "3.35 eV, 229% of their mean size (0.49 eV without RPBE)", "signs": "differ, but only by RPBE's"}, "clean": {"r²SCAN+rVV10": -4.88, "optB88-vdW": -3.81, "RPBE": -1.03}}, "rise_of_the_top_from_the_clean_face_eV": {"r²SCAN+rVV10": 3.19, "optB88-vdW": 2.61, "RPBE": 2.7, "signs": "agree"}, "entrance": "PET-MAD pressed the molecule through the layer onto the slab and lifted it off in several ways, and DFT relaxed only the highest point of the lowest one or two, with the height of its centre held and springs that keep its bonds from stretching far, which can raise it. A point whose layer then moved by over 0.8 Å is passed over, so the easiest way in may be lower. It lay 3.1 Å from the slab, and at -0.37 eV against the free molecule in rev-vdW-DF2. So no clear barrier over the gas was seen, but the potential may hide one further in.", "rates": {"about": "By transition-state theory, at kT/h over the highest in free energy of the top and the two sides, with no tunnelling, diffusion or count of equivalent paths. Where two fragments meet, a constant is per site, and is to be multiplied by both coverages. The adsorbate's atoms vibrate harmonically on a rigid slab, with imaginary modes and those under 50 cm⁻¹ raised to that, which understates the entropy of what is loosely bound. They leave out the layer's own vibrations and the entropy of its arrangements. The products apart have no energy here, so no rise to them is counted.", "°C": [200, 300, 400], "forward": {"rev-vdW-DF2_zero_point_change_to_the_top_eV": -0.25, "rev-vdW-DF2_prefactor_over_the_top_at_300_°C_per_s": "7.4e+12", "log10_rate_constant_per_s": {"rev-vdW-DF2": [2.3, 4.3, 5.6], "r²SCAN+rVV10": [1.3, 3.4, 4.9], "optB88-vdW": [0.8, 3.0, 4.5], "RPBE": [0.0, 2.4, 4.0], "range": [2.3, 1.9, 1.6], "range_without_RPBE": [1.5, 1.3, 1.1]}}, "from_the_gas": {"about": "Of an ideal gas that is trapped at every collision, and then either leaves or takes this step, on 15 sites a nm². It assumes a free way to where the path begins, which may be a ready hole in the layer, so the real chance may be orders of magnitude lower.", "collisions_per_site_and_s_at_10_Pa": [5000.0, 4500.0, 4200.0], "log10_chance_per_collision_if_the_way_in_is_free": {"rev-vdW-DF2": [0.0, 0.0, 0.0], "r²SCAN+rVV10": [0.0, 0.0, 0.0], "optB88-vdW": [0.0, 0.0, 0.0], "RPBE": [-23.3, -20.5, -18.5], "range": [23.3, 20.5, 18.5], "range_without_RPBE": [0.0, 0.0, 0.0]}}}, "in_rev-vdW-DF2": {"apart": {"Ru(chd)(CO)3*": "Ru to 3 Ru; C to 2 Ru (×2); C to 1 Ru; O to 1 Ru (×2)"}, "along_the_path": {"before": {"eV_against_the_top_on_the_structures_mesh": -1.05, "parting_C8–H9_Å": 1.1, "bonded": "Ru to 3 Ru; C to 3 Ru; O to 2 Ru; C to 1 Ru; C to 2 Ru; O to 1 Ru"}, "top": {"eV_against_the_top_on_the_structures_mesh": 0.0, "parting_C8–H9_Å": 1.57, "bonded": "Ru to 3 Ru; H to 1 Ru; C to 3 Ru; O to 2 Ru; C to 1 Ru; C to 2 Ru; O to 1 Ru"}, "after": {"eV_against_the_top_on_the_structures_mesh": -0.66, "parting_C8–H9_Å": 3.51, "bonded": "Ru to 4 Ru; H to 2 Ru; C to 3 Ru; O to 2 Ru; C to 1 Ru; C to 2 Ru; O to 1 Ru"}}, "at_the_top": {"bonds_to_the_slab_Å": {"Ru1–Ru(s)": [2.71, 2.84, 3.0], "H9–Ru(s)": [1.97], "C16–Ru(s)": [2.05, 2.18, 2.21], "O17–Ru(s)": [2.15, 2.16], "C18–Ru(s)": [1.98], "C20–Ru(s)": [2.11, 2.45], "O21–Ru(s)": [2.21]}, "own_bonds_Å": {"Ru1–C2": 2.17, "Ru1–C4": 2.43, "C2–C4": 1.43, "C4–C6": 1.42, "C6–C8": 1.4, "C8–C11": 1.51, "Ru1–C14": 2.23, "C2–C14": 1.42, "C11–C14": 1.52, "Ru1–C16": 2.05, "C16–O17": 1.32, "Ru1–C18": 2.12, "C18–O19": 1.21, "Ru1–C20": 1.96, "C20–O21": 1.23}, "bader_charge_e": -1.07, "bader_charges_e": {"Ru1": 0.61, "C2": -0.08, "C4": -0.07, "C6": 0.0, "C8": -0.05, "C11": 0.04, "C14": -0.09, "C16": 0.14, "O17": -1.02, "C18": 0.63, "O19": -1.09, "C20": 0.58, "O21": -1.07}, "work_function_eV": {"the_layer_alone": 5.87, "with_it": 5.25}, "wavenumbers_cm-1": "1077i 70 73 88 106 124 132 139 175 187 213 240 255 279 286 288 331 357 362 376 381 425 431 434 456 477 538 547 562 590 665 745 820 840 861 898 929 937 960 974 987 1083 1085 1102 1120 1155 1172 1290 1314 1379 1391 1413 1441 1492 1498 1607 2874 2960 3053 3072 3088 3102 3112", "to_the_nearest_spectators_Å": ["H7–O(l) 2.29", "H9–O(l) 2.66", "C20–O(l) 2.67"], "structure_Å": "Ru1 0.00 0.00 1.18; C2 -0.01 0.18 3.34; H3 0.98 0.12 3.79; C4 -0.85 -0.97 3.24; H5 -0.42 -1.95 3.48; C6 -2.26 -0.86 3.16; H7 -2.85 -1.77 3.26; C8 -2.91 0.35 2.88; H9 -3.44 0.12 1.42; H10 -3.95 0.46 3.20; C11 -2.08 1.61 2.87; H12 -2.30 2.15 3.81; H13 -2.39 2.30 2.07; C14 -0.58 1.38 2.83; H15 0.03 2.29 2.87; C16 -0.53 1.64 0.07; O17 -0.49 2.90 0.48; C18 0.32 -2.06 0.79; O19 0.86 -3.02 1.28; C20 1.96 0.00 1.28; O21 2.77 -0.74 1.82; Ru(s) 0.52 0.62 -1.54; Ru(s) -2.13 0.71 -0.81; Ru(s) -0.77 -1.66 -0.82; Ru(s) -4.58 0.88 0.00; Ru(s) -0.82 3.01 -1.64; Ru(s) 1.20 4.06 -0.19; Ru(s) 2.49 1.57 -0.02; Ru(s) 3.83 -0.71 -0.13; O(l) -3.10 -2.77 1.21; O(l) -5.42 1.90 1.30; O(l) 4.33 1.09 0.71"}}, "notes": ["Ru(chd)(CO)3* is bound differently on the clean face (Ru to 3 Ru; C to 1 Ru (×2); C to 2 Ru (×2); O to 1 Ru (×2)), so the two faces' values are of unlike states.", "The two faces' tops are bound in unlike ways, so their difference includes a change of path.", "In RPBE the reactant lies above the free molecule at this structure, so barriers and rates from that state mean little there."], "doubts": ["Some of these results are doubtful; see the notes after them."], "notes_on_the_results": {"doubts": ["Ru(chd)(CO)3* has a ligand that touches its Ru only by another atom than the usual C, which is 3.01 Å away.", "In rev-vdW-DF2 1 of 9 starts of Ru(chd)(CO)3* didn't stay as they were. The lowest of those became Ru(chd)(CO)2* + CO*, 0.20 eV above the given state, which may be short-lived.", "In rev-vdW-DF2 1 of 5 starts of Ru(chd)(CO)3* on the clean face didn't stay as they were. The lowest of those became Ru(chd)(CO)2* + CO*, 0.67 eV below the given state, which may be short-lived.", "On PET-MAD 11 of 64 starts of Ru(chd)(CO)3* on the clean face broke up, so it may split as it lands. Its state is only the lowest that stayed whole."]}, "run_times": ["a search for a fragment's layers with the learned potential PET-MAD (140 atoms): 4,876 s on 16 vCPUs (AMD EPYC).", "anneals by molecular dynamics, and relaxations with a learned potential, and not DFT (110 atoms): 48 s on one shared H100.", "relaxations with a learned potential, and not DFT (110 atoms): 1 s on one shared H100.", "rev-vdW-DF2 relaxation of a slab in our DFT code, 5 runs (110 atoms): 116 to 188 s each on 16 vCPUs (AMD EPYC).", "rev-vdW-DF2 single point on a slab in our DFT code, with a search for lower electronic states, 4 runs (110 to 131 atoms): 81 to 1,042 s each on 16 vCPUs (AMD EPYC, Intel Xeon).", "a search for a fragment's poses with the learned potential PET-MAD (121 atoms): 1,047 s on 16 vCPUs (AMD EPYC).", "a search for a step's saddles with the learned potential PET-MAD, 3 runs (121 to 131 atoms): 820 to 2,773 s each on 16 vCPUs (AMD EPYC, Intel Xeon).", "a search for a fragment's poses among spectators with the learned potential PET-MAD (131 atoms): 1,625 s on 16 vCPUs (AMD EPYC).", "rev-vdW-DF2 search for a saddle and its ends in our DFT code, with the learned potential PET-MAD choosing the steps (131 atoms): 2,549 s on 16 vCPUs (AMD EPYC).", "r²SCAN+rVV10 single point on a slab in our DFT code, with a search for lower electronic states, 2 runs (110 to 131 atoms): 335 to 531 s each on 16 vCPUs (AMD EPYC, Intel Xeon).", "optB88-vdW single point on a slab in our DFT code, with a search for lower electronic states, 2 runs (110 to 131 atoms): 96 to 110 s each on 16 vCPUs (AMD EPYC, Intel Xeon).", "RPBE single point on a slab in our DFT code, with a search for lower electronic states, 2 runs (110 to 131 atoms): 61 to 112 s each on 16 vCPUs (AMD EPYC, Intel Xeon).", "rev-vdW-DF2 force constants of an adsorbate by finite differences in our DFT code, 4 runs (131 atoms): 1,230 to 3,136 s each on 16 vCPUs (AMD EPYC, Intel Xeon)."]}